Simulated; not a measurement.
{"formula": "Ca6Cr2N6H", "space_group": "R-3", "property": "Bader charges", "method": {"name": "r²SCAN, with Bader's analysis of the density", "program": "our DFT code", "known_error": "In our tests on over 100 crystals, our DFT code's and VASP's mean charges of an element differed by 0.01 e in the median, and by about 0.3 e at most, in perchlorates, where our DFT code's match a calculation with all the electrons."}, "notes": ["Sites are numbered by element in the order of the structure's list, and are given only where an element's atoms differ by 0.05 e or more.", "A range is over the atoms of one site, which the magnetic order or its distortion makes unlike.", "A Bader charge is not an oxidation state: in a salt it's usually smaller, and in an alloy it also counts how the atoms share the space.", "Our own script averages the atoms' charges, and gives any maximum of the density on a bond between two like atoms of a non-metal or metalloid to those atoms.", "The remaining notes are on the crystal's structure and ground state.", "r²SCAN can choose the wrong magnetic order, or give one to a crystal that really has none."], "caution": "The crystal's structure or ground state is in some doubt; see the notes after the results.", "structure": {"cell": {"a": 8.964, "c": 9.18}, "sites": [["Ca", "18f", 0.0541, 0.2688, 0.1586], ["Cr", "6c", 0, 0, 0.3762], ["N", "18f", 0.0444, 0.2104, 0.6813], ["H", "3a", 0, 0, 0]], "relaxed_in": "r²SCAN", "starting_structure": "a calculated one from the Materials Project"}, "values": {"mean_charges_e": {"Ca": 1.45, "Cr": 1.21, "N": -1.72, "H": -0.8}, "charges_of_unlike_sites_e": {"Cr": {"from": 1.14, "to": 1.27}, "N": {"from": -1.77, "to": -1.66}}, "mean_basin_volumes_Å3": {"Ca": 12.6, "Cr": 10.4, "N": 17.1, "H": 14.3}}, "ground_state": {"method": "r²SCAN", "program": "our DFT code", "energy_above_hull_meV_per_atom": 0, "magnetic_order": "antiferromagnetic", "kind_of_order_is_decided_in_this_method": false}, "notes_on_the_results": {"notes": ["The remaining notes are on the crystal's structure and ground state.", "The magnetic order is undecided, since the states that were compared may fill their orbitals differently.", "In its magnetic order, a distortion shifts atoms by up to 0.04 Å, which is averaged out in the structure that is given.", "Calculated moments can open a gap as narrow as this crystal's in one that is really a metal, as r²SCAN's do in TaSe₂, though a real gap may also be wider."]}, "run_times": {"this_property": ["Our DFT code, r²SCAN single point with Bader charges (60 atoms, 256 k-points, spin-polarised): 13 min on 32 vCPUs (AMD EPYC)."]}}